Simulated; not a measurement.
{"formula": "VO", "space_group": "Pmmn", "property": "relaxed structure and formation energy", "method": {"name": "r²SCAN+U (U = 1 eV on V)", "program": "dft", "known_error": "On oxides and halides with a U in our tests, it missed measured formation enthalpies by 0.03 eV per atom and volumes by 1% on average. Its competing phases and elements may have used one too. Put on one zero, their energies agreed within 0.13 meV per atom in nine of ten, but about one magnetic run in fifty ended in another state."}, "notes": ["A learned potential took the relaxation's first steps, and DFT finished it. No distortion of lower symmetry was looked for, except any that an order of spins or orbitals brings, so the crystal may be unstable against one.", "The hull is built from a list of measured and predicted phases of these elements, in the same method. Most of those were relaxed by a learned potential and then loosely by DFT, which in a few left the potential's cell as it was.", "The energies of the metals with a U, and of O₂, F₂ and Cl₂, each have a shift that is fitted to measured formation enthalpies.", "The formation energy is relative to V's fitted energy and O₂'s fitted energy.", "Its gap is called direct or indirect in the zone of the magnetic cell, which is twice as large as the crystal's primitive cell and folds its bands.", "In our tests on oxides, the gap in r²SCAN with a U missed measured ones by 0.5 eV on average, and was about as often too wide as too narrow.", "r²SCAN+U can choose the wrong magnetic order, or give one to a crystal that really has none."], "caution": "Some of these results are doubtful; see the notes after them.", "values": {"formation_energy_eV_per_atom": -2.125, "energy_above_hull_meV_per_atom": 0, "band_gap_eV": 2.28, "gap_is_direct": false, "least_direct_gap_eV": 2.69, "density_g_per_cm3": 5.55, "volume_Å3_per_atom": 10.01, "magnetic_order": "antiferromagnetic", "kind_of_order_is_decided_in_this_method": true, "net_moment_μB_per_formula_unit": 0.0, "dimensions_of_bonding": 3, "is_polar": false, "nearest_neighbours_Å": {"V–O": 2.15}, "neighbours": {"V": "6 O (2 at 2.15, 2 at 2.16 and 2 at 2.17 Å) [VO₆ octahedron, angles 86 to 94°]", "O": "6 V (2 at 2.15, 2 at 2.16 and 2 at 2.17 Å)"}, "shortest_distances_of_other_pairs_Å": {"V–V": 2.95}, "lowest_mixture_of_other_formulas": [{"formula": "V5O6", "space_group": "P-1", "share_of_atoms": 0.917, "formation_energy_eV_per_atom": -2.315, "structure_is_from": "our own calculations"}, {"formula": "V", "share_of_atoms": 0.083}], "energy_above_that_mixture_meV_per_atom": -2}, "measured": ["Measured on VO (rock-salt, Fm-3m): density 5.55 g/cm³ (298 K, highly defective lattice with vacancies, pyknometry).", "Measured on VO (cubic, defect NaCl type, Fm-3m): density 5.76 g/cm³.", "Measured on VO (Fm-3m): formation enthalpy -418 kJ/mol (298 K).", "Measured on VO (Fm-3m): formation enthalpy -432 kJ/mol (298 K).", "Measured on VO (Fm-3m): formation enthalpy -430.95 kJ/mol (298 K).", "Measured on VO (Fm-3m): volume 8.57 Å³/atom (diffraction).", "Measured on VO (Fm-3m): volume 8.74 Å³/atom (diffraction)."], "structure": {"origin_choice": 2, "cell": {"a": 3.149, "b": 4.299, "c": 2.958}, "sites": [["V", "2a", 0.25, 0.25, 0.2146], ["O", "2b", 0.25, 0.75, 0.2818]], "relaxed_in": "r²SCAN+U (U = 1 eV on V)", "before_relaxation": {"source": "a calculated one from the Materials Project", "space_group": "P4/nmm", "origin_choice": 2, "cell": {"a": 3.131, "c": 4.393}, "sites": [["V", "2c", 0.25, 0.25, 0.2366], ["O", "2c", 0.25, 0.25, 0.7371]]}}, "notes_on_the_results": {"notes": ["The crystal's relaxation began in space group P4/nmm with 4 atoms in the primitive cell, and didn't keep that symmetry.", "Through its 6 O, V shares edges with 12 V, and corners with 6 V (V–O–V 169 to 180°).", "Another structure of this formula, one built by analogy with a form of NbO, in space group Pm-3m, lies 290 meV per atom above the crystal.", "The lowest calculated mixture of competing phases rests on the fitted energy of V, with which that metal's compounds are usually off by 0.1 eV for each of its atoms, and seldom by over 0.3. Alloys and other metal-rich compounds of V are left out in r²SCAN+U, and one of them might lower the mixture.", "Occupations of the d shells' natural orbitals, out of 1 for each spin, with U = 1 eV on V: V, majority 0.97 × 2, 0.96, 0.15 × 2 and minority 0.12 × 2, 0.08, 0.07 × 2."]}, "run_times": {"relaxation_and_ground_state": ["The learned potential PET-OMat, first guess at the structure, which DFT may not use (4 atoms): 8 s on 4 vCPUs (AMD EPYC).", "r²SCAN+U single point, 21 runs: from 5 s (4 atoms, 400 k-points, light settings) to 13 s (8 atoms, 256 k-points, spin-polarised, light settings) on 4 vCPUs, summing to 2.9 min.", "r²SCAN+U single point, 2 runs (16 atoms, 128 k-points, spin-polarised, light settings): 5 to 8 s each on 16 vCPUs (AMD EPYC).", "r²SCAN+U relaxation, 3 runs (spin-polarised): from 10 s (4 atoms, 400 k-points, 6 steps) to 13 s (8 atoms, 128 k-points, 8 steps) on 4 vCPUs (AMD EPYC), summing to 33 s.", "r²SCAN+U relaxation, 6 runs (spin-polarised): from 5 s (8 atoms, 120 k-points, 4 steps) to 16 s (16 atoms, 60 k-points, 10 steps) on 16 vCPUs (AMD EPYC), summing to 64 s.", "r²SCAN+U single point with band energies (8 atoms, 432 k-points, bands at 151 k-points, spin-polarised): 8 s on 16 vCPUs (AMD EPYC).", "r²SCAN+U single point with band energies, 2 runs (8 atoms, 432 k-points, spin-polarised): 10 s (bands at 7 k-points) and 11 s (bands at 28 k-points) on 4 vCPUs (AMD EPYC).", "Together these used 38 vCPU-minutes."]}}